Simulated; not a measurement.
{"property": "binding of a point defect to a dislocation", "host": "AlSb", "host_structure": "zinc-blende", "dislocation": "90° Shockley partial", "burgers_vector": "1/6⟨112⟩, 2.52 Å long", "line": "⟨110⟩", "glide_plane": "{111}", "core": "Sb core", "form": "glide set, with the double-period reconstruction", "defect": "interstitial Be", "series": ["Interstitials at the 90° Shockley partial (Sb core; double period) in AlSb, by defect", "Interstitial Be at the dislocations of AlSb, by dislocation"], "definition": "The defect's energy in the perfect crystal less that at its best place found at the core, each over the same cell without it, so that a positive value means attraction. The defect is defined by the atoms added and removed, and may take any shape. The main value has the Fermi level 40% of the way up each method's own gap, which is about as near to the middle as the clean cores stay neutral in both r²SCAN and HSE06, and on each side the charge that HSE06 makes stable there, among those found. The cores' own bands keep their filling.", "cell": "A periodic cell of 576 atoms, 17.5 Å long along the line, has two straight dislocations of opposite sign, joined by a ribbon of intrinsic stacking fault. Each lies 21 Å from the nearest other, and the cell was strained to cancel its mean stress, except along the line. The two cores are chemically unlike, and can carry opposite charges, which shifts each one's electrostatic potential. One dislocation takes the defect.", "method": "Plane-wave PAW DFT in our DFT code, at 0 K, with no vibrations or spin–orbit coupling. Every run has a cutoff of 330 eV (the middle of its fade, and below the program's default for many elements), with our DFT code's larger frozen core for Sb, and Gaussian smearing of 0.01 eV. r²SCAN relaxed the structures, at its own lattice. The values in HSE06 and a dielectric-dependent r²SCAN hybrid (9.7% exact exchange, which is 1/ε∞ in r²SCAN) are single points on those. Each supercell's energy follows our DFT code's search for lower electronic states, magnetic ones included. The reference is a perfect supercell of 576 atoms with the same length along the line. Forces are under 0.02 eV/Å, at the k-point (¼, ¼, ¼). Charged cells have Kumagai and Oba's correction, with r²SCAN's static permittivity (a mean of 11.6), and the two cells are aligned by the potential at the atoms farthest from the cores. A charge counts only where our own test finds its carriers bound to the defect, and not spread through the cell or along a core. A carrier that only a hybrid's own relaxation would trap is missed.", "search": "At the core the learned potential PET-MAD made 96 relaxations, from unlike hollows and other places and from random leaps. At each charge of the main search another learned potential relaxed 76 starts. In 192 more in all, the interstitial had changed places with a near atom. DFT relaxed 48 structures: the lowest of those, and at other charges its own lowest and some with a bond opened, and some for their likeness to the crystal's best, and some from forms that were found for like defects or in other cells. The perfect crystal was searched likewise, with 25 in DFT.", "known_errors": "This kind of calculation missed its small check against measurements. In Si, r²SCAN binds neutral O 44% and neutral B 90% more strongly than measured, and neutral Au 53% more weakly, though measurements average over sites. A weaker check of sites, mostly against images of nitride alloys, passed with 9 of 10: in eight cases in GaN, AlN and diamond (four from one experiment) r²SCAN puts the solute on the observed side of the core, as its size alone would, and in GaN it picks the dislocation that gathers more Al, but not the one that gathers more Mg. Binding energies in other hosts, and the charge levels, are unchecked. In 15 repeats, a cell with 1.8 times the atoms changed r²SCAN's binding by 0.025 eV (3%) on average, and by up to 0.08 eV (20%) for a charged dopant in GaAs. In 5, a longer line changed it by 0.016 eV (1%) on average. In 29 random cases, two searches from different seeds, one twice as wide and neither with exchanges of atoms, gave main values within 0.05 eV in 25. For a vacancy and an interstitial in SiC they differed by 0.6 and 0.7 eV (19 and 66%). In 6 cases the energy at some charge differed by over 0.1 eV, so the other charges and the levels are less sure. On 67 bindings in 14 semiconductors, r²SCAN in VASP differed by 0.024 eV (2%) on average, and at most by 0.18 eV (43%), for Cu in InP. That leaves out five in which VASP ended in another spin state, and those in which it gave no value. In 58 tests of r²SCAN, PBEsol and RPBE on small cells, these settings gave forces within 0.5% of those at 600 eV with the default cores.", "doubts": ["A charged defect's binding here includes the electrostatic potential of a charged line, which depends on the distance to the other core, and in a real crystal on its screening.", "Some of these results are doubtful; see the notes after them."], "charge": {"at_the_core": -2, "in_the_perfect_crystal": 0}, "binding_energy_eV": {"r²SCAN": 1.98, "HSE06": 1.68, "dielectric-dependent r²SCAN hybrid": 2.01}, "agreement": "All find attraction. They span 0.33 eV, or 17% of their mean size.", "by_charge": {"+2": {"r²SCAN at the core": "3 Sb + 3 Al at 2.46–2.80 Å, 0.0 μB, and metastable, as freeing carriers to a band gains 0.67 eV", "r²SCAN in the perfect crystal": "3 Sb + 3 Al at 2.50–2.77 Å, 0.0 μB"}, "+1": {"r²SCAN at the core": "3 Sb + 3 Al at 2.44–2.73 Å, 1.0 μB, and metastable, as freeing carriers to a band gains 0.75 eV", "r²SCAN in the perfect crystal": "4 Sb + 1 Al at 2.42–2.62 Å, 1.0 μB"}, "0": {"r²SCAN at the core": "3 Sb + 1 Al at 2.33–2.45 Å, 0.0 μB", "r²SCAN in the perfect crystal": "4 Sb + 1 Al at 2.44–2.61 Å, 0.0 μB", "binding_eV": {"r²SCAN": 1.07, "HSE06": 0.92}}, "−1": {"r²SCAN at the core": "3 Sb + 1 Al at 2.32–2.46 Å, 1.0 μB, and metastable, as freeing carriers to a band gains 0.07 eV", "r²SCAN in the perfect crystal": "3 Al + 3 Sb at 2.44–2.72 Å, 1.0 μB, and metastable, as freeing carriers to a band gains 0.92 eV"}, "−2": {"r²SCAN at the core": "3 Sb + 1 Al at 2.31–2.49 Å, 0.0 μB", "r²SCAN in the perfect crystal": "2 Al + 3 Sb at 2.33–2.65 Å, 0.0 μB, and metastable, as freeing carriers to a band gains 0.59 eV"}, "−3": {"r²SCAN at the core": "3 Sb + 1 Al at 2.32–2.60 Å, 1.0 μB, but not stable while the clean core is neutral, so the core itself may hold these carriers", "r²SCAN in the perfect crystal": "not calculated"}}, "charge_levels": {"about": "Transitions between the charges that count, in eV above the perfect crystal's valence edge, so with no shallow, hydrogen-like ones. HSE06 has only the charges that r²SCAN makes stable, or nearly so, in or near its gap, at the core or in the crystal. The core's are given only within the window in which the clean core stays neutral, as judged by the clean array's bands and by opening a bond to trap two carriers. Here it's narrowed by a deeper trap, which separate runs found by relaxing a guest's charged form without the guest.", "r²SCAN": {"crystal's_gap": 1.52, "in_the_perfect_crystal": {"+2/+1": 0.26, "+1/0": 0.31}, "window": [0.31, 0.63], "at_the_core": "none found", "binding_eV_with_the_Fermi_level_at_the_window's_ends": [1.39, 2.03]}, "HSE06": {"crystal's_gap": 1.79, "in_the_perfect_crystal": {"+2/0": 0.42}, "window": [0.31, 0.85], "at_the_core": "none found", "binding_eV_with_the_Fermi_level_at_the_window's_ends": [0.69, 1.95]}}, "by_place": {"about": "r²SCAN's binding at each unlike place that it relaxed, with the charge +2 there and in the perfect crystal. It leaves out 11 where the defect didn't hold that charge or the other dislocation changed, which may be lower.", "columns": ["x from the core's middle (Å)", "y", "the clean site's volume (% over the crystal's)", "nearest atoms", "binding (eV)"], "rows": [[-0.6, -5.4, -3.4, "3 Sb + 3 Al at 2.46–2.80 Å", -0.16], [1.6, 3.1, 4.3, "3 Sb + 3 Al at 2.51–2.90 Å", -0.52]]}, "structures_in_r²SCAN": {"about": "Of the main states. Atoms are given in Å from the guest, with z along the line, and at the core y normal to {111}. The crystal's nearest neighbours are 2.68 Å apart. An interstitial's clean site is the six nearest atoms of the clean cell. A Löwdin charge depends on its basis, and suits only a comparison of the two places.", "clean_core": {"period_ang": 8.74, "in_8.74_ang_of_line": {"rings_of_3_4_5_or_7_atoms": {"5": 4, "7": 8}, "atoms_without_their_four_usual_neighbours": {"Sb bonded to 3 Al and 1 Sb": 4}}, "shortest_and_longest_bonds_ang": {"Al–Sb": [2.61, 2.79], "Sb–Sb": [2.9, 2.9]}, "least_and_greatest_bond_angle_deg": [95, 133]}, "at_the_core": {"ang_from_the_core's_middle": 6.3, "side": "level with its middle", "clean_site's_Voronoi_volume_percent_over_the_crystal's": 0.0, "electron's_potential_energy_at_the_clean_site_over_the_far_atoms'_eV": -0.26, "nearest_atoms": "3 Sb + 1 Al at 2.31–2.49 Å", "host_atoms_that_moved_over_0.3_bonds": 6, "Lowdin_charge_e": 1.33, "moment_added_to_the_cell_muB": 0.0, "charge_correction_eV": 0.17, "atoms": ["Be 0.00 0.00 0.00", "Sb -2.27 -0.44 0.00", "Sb 1.04 -0.36 -2.16", "Sb 1.01 -0.36 2.18", "Al 2.44 0.52 0.02", "Sb 1.67 3.17 -0.01", "Al -2.27 -3.09 0.00", "Al 1.41 -2.99 2.17", "Al 1.42 -2.99 -2.17", "Al -3.22 0.59 2.26", "Al -3.23 0.59 -2.27", "Sb -2.40 3.19 2.17", "Sb -2.40 3.18 -2.19", "Al 0.27 4.02 2.16", "Al 0.27 4.01 -2.18", "Sb -1.06 -3.91 -2.22", "Sb -1.06 -3.92 2.21", "Sb 2.64 -3.92 0.00"]}, "in_the_perfect_crystal": {"nearest_atoms": "4 Sb + 1 Al at 2.44–2.61 Å", "host_atoms_that_moved_over_0.3_bonds": 1, "Lowdin_charge_e": 1.31, "moment_added_to_the_cell_muB": 0.0, "relaxation_volume_from_the_cell's_pressure_ang3": -0.1, "atoms": ["Be 0.00 0.00 0.00", "Sb 1.15 -0.81 1.99", "Al -1.18 0.83 -2.05", "Sb -0.04 2.61 -0.07", "Sb -2.47 -0.83 -0.07", "Sb 1.18 -0.83 -2.17", "Al 1.19 -3.48 2.07", "Al -0.05 0.04 4.22", "Al 3.68 0.04 2.07", "Al -1.34 3.60 2.07", "Al -3.84 0.06 2.07", "Al 2.46 3.60 -0.12", "Al 3.71 0.06 -2.29", "Al 1.18 -3.52 -2.29", "Al -2.57 -3.52 -0.12", "Al -1.31 3.62 -2.28", "Al -0.05 0.03 -4.48", "Al -3.85 0.03 -2.28"]}}, "notes_on_the_results": {"doubts": ["Atoms over two bonds from the defect moved by up to 1.8 Å, so the core has shifted or been rebuilt, and the value holds for one defect in each 17 Å of line."]}, "run_times": ["r²SCAN relaxation of the host alone in the dipole's cell, with a search for lower electronic states, in our DFT code (576 atoms): 659 s on 32 vCPUs (AMD EPYC).", "a search of a defect's sites and shapes, with the learned potential PET-MAD, 2 runs (576 atoms): 285 to 631 s each on 16 vCPUs (AMD EPYC 9755).", "r²SCAN relaxation of the defect in the dipole's cell, with a search for lower electronic states, in our DFT code, 48 runs (577 atoms): 36 to 348 s each on one H100.", "relaxations with a learned potential, and not DFT, 17 runs (577 atoms): 5 to 22 s each on one shared H100.", "r²SCAN relaxation of the host after the guest has left, in the dipole's cell, with a search for lower electronic states, in our DFT code, 8 runs (576 atoms): 46 to 206 s each on one H100.", "HSE06 single point of the defect in the dipole's cell, with a search for lower electronic states, in our DFT code, 4 runs (577 atoms): 64 to 75 s each on one H100.", "HSE06 single point of the host alone in the dipole's cell, with a search for lower electronic states, in our DFT code (576 atoms): 63 s on one H100.", "r²SCAN relaxation of carriers that the clean core traps, in the dipole's cell, with a search for lower electronic states, in our DFT code, 2 runs (576 atoms): 58 to 95 s each on one H100.", "HSE06 single point of carriers that the clean core traps, in the dipole's cell, with a search for lower electronic states, in our DFT code (576 atoms): 68 s on one H100.", "dielectric-dependent r²SCAN hybrid single point of the defect in the dipole's cell, with a search for lower electronic states, in our DFT code (577 atoms): 92 s on one H100.", "dielectric-dependent r²SCAN hybrid single point of the host alone in the dipole's cell, with a search for lower electronic states, in our DFT code (576 atoms): 90 s on one H100.", "r²SCAN relaxation of the host alone in the perfect supercell, with a search for lower electronic states, in our DFT code (576 atoms): 31 s on one H100.", "r²SCAN relaxation of the defect in the perfect supercell, with a search for lower electronic states, in our DFT code, 25 runs (577 atoms): 36 to 221 s each on one H100.", "HSE06 single point of the defect in the perfect supercell, with a search for lower electronic states, in our DFT code, 3 runs (577 atoms): 62 to 64 s each on one H100.", "HSE06 single point of the host alone in the perfect supercell, with a search for lower electronic states, in our DFT code (576 atoms): 67 s on one H100.", "dielectric-dependent r²SCAN hybrid single point of the defect in the perfect supercell, with a search for lower electronic states, in our DFT code (577 atoms): 97 s on one H100.", "dielectric-dependent r²SCAN hybrid single point of the host alone in the perfect supercell, with a search for lower electronic states, in our DFT code (576 atoms): 93 s on one H100."]}